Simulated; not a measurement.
{"formula": "ScCuSi", "space_group": "P-62m", "property": "surface energy and work function", "of": {"face": "(0 0 0 1)", "terminations": ["Cu3Si2, with Sc3Si at 1.97 Å beneath it as cut", "Sc3Si, with Cu3Si2 at 1.97 Å beneath it as cut"]}, "method": {"name": "r²SCAN on a slab", "program": "dft", "known_error": "In our r²SCAN tests, work functions were 0.2 eV too low on average and up to 0.7 (37 faces of 16 crystals), and five elements' mean surface energies within 21% of measurement; compounds' are untested."}, "notes": ["The surface stress is rough: in our test on one face of a metal, it went from 0.8 to 1.9 N/m with the mesh and the thickness.", "The cut breaks 25.5 Sc–Cu (2.87 to 3.09 Å), 17.0 Sc–Si (2.73 Å) and 8.5 Cu–Si (2.50 Å) bonds per nm², for the two new faces together.", "The slab's two sides differ, so its energy and stress are their means, and any pair of numbers is in the order of the terminations.", "The slab is bare and stoichiometric. A learned potential (PET-OMat) chose its cut and starting positions, from which r²SCAN relaxed it, with its middle held. A reconstruction may have been missed, and no other thickness was tried."], "values": {"mean_surface_energy_J_per_m2": 2.12, "work_function_eV": [4.92, 3.85], "mean_tensile_surface_stress_averaged_over_directions_N_per_m": 1.3, "outer_atoms_move_out_from_slab_middle_A": [{"Cu": -0.22, "Si": 0.05}, {"Sc": -0.03, "Si": 0.03}]}, "structure": {"cell": {"a": 6.382, "c": 3.935}, "sites": [["Sc", "3f", 0.431, 0, 0], ["Cu", "3g", 0.758, 0, 0.5], ["Si", "1a", 0, 0, 0], ["Si", "2d", "1/3", "2/3", 0.5]], "relaxed_in": "r²SCAN", "starting_structure": "a calculated one from the Materials Project", "slab": {"atoms": 27, "thickness_A": 11.8, "surface_cell": {"a": 6.38, "b": 6.38, "gamma": 120.0}}}, "ground_state": {"method": "r²SCAN", "program": "dft", "energy_above_hull_meV_per_atom": 0, "magnetic_order": "none"}, "run_times": {"this_property": ["The learned potential PET-OMat, first guess at the structure, which DFT may not use (9 atoms): 11 s on 4 vCPUs (AMD EPYC).", "The learned potential PET-OMat, screening and relaxations of candidate slabs, 3 runs (at most 112 atoms): from 29 s (1 face) to 3.5 min (11 faces) on 16 vCPUs (AMD EPYC), summing to 5.3 min.", "r²SCAN relaxation in a fixed cell, 5 runs (cell with vacuum): from 29 s (27 atoms, 36 k-points, 5 steps) to 1.9 min (54 atoms, 30 k-points, 5 steps) on 16 vCPUs (AMD EPYC), summing to 6.0 min.", "r²SCAN single point, 6 runs: from 27 s (27 atoms, 81 k-points, cell with vacuum) to 1.9 min (54 atoms, 63 k-points, cell with vacuum) on 16 vCPUs (AMD EPYC), summing to 7.2 min.", "r²SCAN single point, 3 runs (9 atoms): from 26 s (1,377 k-points) to 2.1 min (1,728 k-points) on 4 vCPUs (AMD EPYC), summing to 4.1 min.", "Together these used 5.2 vCPU-hours.", "These runs were for 5 cuts of its faces together."]}}